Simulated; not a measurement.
{"material": "amorphous Fe₆₉B₂₆W₅", "nominal_atomic_percent": {"B": 26.0, "Fe": 69.0, "W": 5.0}, "how_its_cells_were_made": "The learned potential PET-OMat-S 1.0 cooled 4 melts of about 100 atoms (starting temperature 2400 to 2700 K) at 66 to 74 K/ps, with its pressure corrected to DFT's, to 45% of their starting temperature, and then to 300 K in a few ps. VASP, in r²SCAN at one k-point, with collinear spin from a ferromagnetic start, then relaxed each glass's atoms and volume at 0 K. So fast a quench leaves more disorder than a real glass has, and the composition may really crystallise or unmix.", "cell": "Number 2 of 4. One cell's values scatter about the glass's.", "atoms_in_the_cell": {"B": 26, "Fe": 69, "W": 5}, "structure": {"method": "A learned potential's quench, relaxed in r²SCAN by VASP.", "cubic_cell_side_angstrom": 10.102, "positions_angstrom": {"B": [[5.26, 1.17, 5.33], [4.87, 0.64, 2.87], [3.89, 6.4, 3.71], [1.85, 4.9, 2.07], [7.72, 3.08, 3.7], [1.49, 2.3, 5.14], [4.49, 7.88, 1.0], [0.22, 5.77, 7.55], [1.72, 8.41, 6.66], [2.33, 9.63, 3.87], [9.88, 4.25, 8.58], [1.03, 7.54, 0.59], [4.9, 2.27, 7.98], [0.03, 0.9, 8.58], [6.94, 6.51, 3.21], [8.68, 0.39, 1.31], [3.4, 6.04, 7.71], [3.94, 9.6, 8.86], [7.23, 6.08, 9.22], [2.24, 2.33, 0.82], [5.66, 7.49, 6.42], [8.86, 4.52, 1.45], [7.73, 7.71, 10.01], [1.62, 5.81, 0.37], [7.22, 1.88, 8.62], [2.9, 4.59, 6.79]], "Fe": [[0.27, 1.34, 6.47], [8.37, 4.98, 3.43], [2.83, 0.61, 2.13], [3.69, 6.44, 9.71], [4.29, 5.92, 5.74], [5.59, 6.05, 7.86], [3.99, 8.67, 2.74], [2.77, 6.73, 1.86], [0.54, 3.88, 0.64], [5.8, 2.44, 3.92], [6.43, 3.86, 7.96], [3.79, 4.4, 3.06], [6.82, 3.71, 1.84], [5.64, 4.98, 0.06], [9.78, 8.97, 9.23], [4.06, 4.05, 8.46], [9.77, 7.76, 7.08], [7.23, 6.43, 5.56], [0.12, 6.05, 1.94], [8.73, 1.78, 9.93], [0.49, 8.54, 4.86], [7.4, 9.81, 9.96], [5.58, 8.02, 9.42], [8.22, 8.68, 5.38], [9.68, 5.83, 5.38], [4.08, 0.65, 6.99], [1.46, 6.08, 3.84], [9.22, 8.34, 1.25], [7.46, 7.82, 7.87], [5.81, 2.41, 10.02], [8.87, 9.81, 3.14], [1.68, 7.38, 8.57], [6.52, 1.85, 6.66], [6.12, 9.47, 6.26], [8.85, 7.37, 3.49], [2.63, 2.47, 6.97], [8.81, 2.74, 7.56], [4.91, 10.07, 0.76], [1.19, 8.6, 2.49], [6.44, 9.9, 3.94], [6.85, 1.23, 2.02], [8.31, 5.34, 7.45], [3.84, 8.15, 7.31], [4.35, 2.4, 1.82], [5.93, 4.9, 4.11], [2.11, 0.14, 5.81], [1.89, 9.96, 8.21], [4.72, 3.4, 5.96], [2.82, 7.81, 4.77], [3.13, 4.17, 0.57], [0.75, 0.88, 3.77], [3.49, 1.49, 9.47], [1.21, 2.52, 8.88], [7.57, 6.11, 1.24], [9.83, 3.32, 4.47], [1.8, 4.91, 8.6], [3.4, 1.86, 4.32], [5.18, 6.24, 2.05], [7.56, 3.88, 5.67], [5.77, 0.32, 8.51], [1.59, 2.95, 2.75], [2.36, 4.14, 4.91], [0.66, 3.93, 6.61], [5.55, 7.6, 4.3], [1.79, 6.36, 6.35], [8.04, 4.01, 9.73], [2.68, 8.89, 0.28], [4.2, 9.71, 4.79], [9.16, 2.47, 2.21]], "W": [[9.55, 6.27, 9.59], [6.65, 8.45, 1.93], [0.74, 0.75, 0.79], [8.29, 0.15, 7.52], [8.23, 1.27, 4.96]]}}, "density": {"method": "The volume that VASP's r²SCAN gave after the learned potential's quench.", "known_error": "Against 31 measured amorphous metals it was 3% high on average, and its root-mean-square error in a change was 9%.", "g_per_cm3": 8.14}}